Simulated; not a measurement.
{"formula": "CaCuAs2O7", "space_group": "P2_1/c", "property": "relaxed structure and formation energy", "method": {"name": "r²SCAN", "program": "dft", "known_error": "On oxides and halides in our tests, it missed measured formation enthalpies by 0.07 eV per atom and volumes by 1% on average. Its competing phases and elements may have used any of our builds. Put on one zero, their energies agreed within 0.13 meV per atom in nine of ten, but about one magnetic run in fifty ended in another state."}, "notes": ["A learned potential took the relaxation's first steps, and DFT finished it. No distortion of lower symmetry was looked for, except any that an order of spins or orbitals brings, so the crystal may be unstable against one.", "The hull is built from a list of measured and predicted phases of these elements, in the same method. Most of those were relaxed by a learned potential and then loosely by DFT, which in a few left the potential's cell as it was.", "In our tests the cohesive energies of 22 transition metals missed by 0.4 eV per atom on average, and a compound carries its elements' errors in proportion.", "A label such as As1 counts that element's sites, in the structure's order.", "The formation energy is relative to fcc Ca, fcc Cu, black As (not its usual form) and O₂ molecules.", "Our list of phases has no other structure of this formula, so none was compared.", "r²SCAN can choose the wrong magnetic order, or give one to a crystal that really has none."], "caution": "Some of these results are doubtful; see the notes after them.", "values": {"formation_energy_eV_per_atom": -1.705, "energy_above_hull_meV_per_atom": 18, "cohesive_energy_eV_per_atom": 4.58, "band_gap_eV": 1.78, "gap_is_direct": true, "least_direct_gap_eV": 1.78, "density_g_per_cm3": 4.3, "volume_Å3_per_atom": 12.82, "magnetic_order": "antiferromagnetic", "kind_of_order_is_decided_in_this_method": true, "net_moment_μB_per_formula_unit": 0.0, "dimensions_of_bonding": 3, "is_polar": false, "nearest_neighbours_Å": {"As–O": 1.66, "Cu–O": 1.93, "Ca–O": 2.34}, "neighbours": {"Ca": "8 O at 2.34 to 2.73 Å", "Cu": "5 O (4 at 1.93 to 1.97 and 1 at 2.32 Å)", "As1 and As2": "4 O at 1.66 to 1.77 Å [AsO₄ tetrahedron, angles 100 to 120°]", "O1, O3 and O6": "1 As at 1.68 Å, 1 Cu at 1.93 to 1.97 Å (As–O–Cu 119 to 140°) and 1 Ca at 2.42 to 2.57 Å", "O2": "1 As at 1.66 Å, 1 Cu at 2.32 Å and 2 Ca at 2.34 and 2.67 Å", "O4": "2 As at 1.75 and 1.77 Å (130° apart)", "O5": "1 As at 1.68 Å, 1 Cu at 1.95 Å (As–O–Cu 135°) and 1 Ca at 2.73 Å", "O7": "1 As at 1.67 Å and 2 Ca at 2.40 and 2.44 Å"}, "shortest_distances_of_other_pairs_Å": {"Ca–Cu": 3.57, "Ca–Ca": 3.62}, "lowest_mixture_of_other_formulas": [{"formula": "CaAs2O6", "space_group": "P-31m", "share_of_atoms": 0.818, "formation_energy_eV_per_atom": -1.935, "structure_is_from": "the Materials Project"}, {"formula": "CuO", "space_group": "C2/c", "share_of_atoms": 0.182, "formation_energy_eV_per_atom": -0.771, "structure_is_from": "the Materials Project"}], "energy_above_that_mixture_meV_per_atom": 18}, "measured": ["Measured at an unlisted temperature: a = 7.272 Å, b = 8.946 Å, c = 9.307 Å and β = 109.48° (Staack and Müller-Buschbaum, Zeitschrift für anorganische und allgemeine Chemie, 1998; COD 2002162). The relaxed volume is 1.2% smaller. In the measured cell, the relaxed fractional coordinates put every atom within 0.07 Å of its measured place.", "Measured: volume 12.97 Å³/atom (diffraction)."], "structure": {"cell": {"a": 7.224, "b": 8.934, "c": 9.268, "beta": 109.42}, "sites": [["Ca", "4e", 0.2487, 0.0659, 0.4428], ["Cu", "4e", 0.2158, 0.0516, 0.8186], ["As", "4e", 0.0221, 0.6992, 0.4554], ["As", "4e", 0.4193, 0.7389, 0.7353], ["O", "4e", 0.0048, 0.5886, 0.3052], ["O", "4e", 0.0103, 0.6196, 0.915], ["O", "4e", 0.1532, 0.1781, 0.9645], ["O", "4e", 0.249, 0.6406, 0.5827], ["O", "4e", 0.3487, 0.5809, 0.2166], ["O", "4e", 0.3672, 0.2294, 0.7995], ["O", "4e", 0.4259, 0.644, 0.8916]], "relaxed_in": "r²SCAN", "before_relaxation": {"source": "a measured one from the Crystallography Open Database", "space_group": "P2_1/c", "cell": {"a": 7.272, "b": 8.946, "c": 9.307, "beta": 109.48}, "sites": [["Ca", "4e", 0.249, 0.0665, 0.4387], ["Cu", "4e", 0.2128, 0.0532, 0.8193], ["As", "4e", 0.0218, 0.6997, 0.4549], ["As", "4e", 0.4204, 0.7382, 0.7352], ["O", "4e", 0.002, 0.587, 0.3063], ["O", "4e", 0.0119, 0.62, 0.9129], ["O", "4e", 0.1514, 0.1811, 0.9646], ["O", "4e", 0.2458, 0.6439, 0.581], ["O", "4e", 0.3474, 0.5825, 0.2233], ["O", "4e", 0.3667, 0.2298, 0.8001], ["O", "4e", 0.4303, 0.6418, 0.8918]]}}, "notes_on_the_results": {"notes": ["Through its 8 O, Ca shares edges with 2 Ca, 3 Cu and 1 As, and corners with 6 As. Through its 5 O, Cu shares edges with 3 Ca, and corners with 5 As. Through its 4 O, As1 shares an edge with 1 Ca, and corners with 2 Ca, 3 Cu and 1 As (As–O–As 130°). Through its 4 O, As2 shares corners with 4 Ca, 2 Cu and 1 As (As–O–As 130°).", "The relaxed crystal is itself among the listed phases, one from the Materials Project, and the Materials Project or the COD lists a sample in its space group.", "The band gap is direct, at the zone-boundary point k = (0.5, 0.5, 0). The conduction bands are as low at a point near k = (0.49, 0.32, −0.03), to within 0.01 eV. Here k is in the reciprocal axes of the conventional cell.", "Without a U, the gap in r²SCAN of a compound with moments on an open d shell can be several times too narrow."]}, "run_times": {"relaxation_and_ground_state": ["The learned potential PET-MAD, first guess at the structure, which DFT may not use (44 atoms): 21 s on 4 vCPUs (AMD EPYC).", "r²SCAN single point, 20 runs: from 15 s (44 atoms, 20 k-points, light settings) to 72 s (44 atoms, 72 k-points, spin-polarised) on 16 vCPUs (AMD EPYC), summing to 9.8 min.", "r²SCAN relaxation (44 atoms, 20 k-points, spin-polarised, 6 steps): 34 s on 16 vCPUs (AMD EPYC).", "r²SCAN single point with band energies, 3 runs (44 atoms, 72 k-points, spin-polarised): from 96 s (bands at 17 k-points) to 2.5 min (bands at 55 k-points) on 16 vCPUs (AMD EPYC), summing to 6.2 min.", "Together these used 4.4 vCPU-hours."]}}